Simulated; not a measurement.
{"formula": "Sc2Co3Al9", "space_group": "Cmcm", "property": "orbital make-up of the electronic states", "method": {"name": "r²SCAN, with Löwdin's projections of the states", "program": "our DFT code", "known_error": "In our tests on 61 crystals, our DFT code and VASP agreed within 0.05 eV on a centre and 1 point on a share nine times in ten, but another choice of orbitals often changes a share by 10 to 60% of itself, and typically moves a centre by 0.1 eV, or by 0.3 for an early metal's d and 0.7 for a metal's p."}, "notes": ["Our DFT code projects the states on free atoms' orbitals, made orthogonal by Löwdin's method, and our own script averages over energy, so counts and shares are approximate.", "A shell's centre is the mean energy of the middle 80% of its filled states, over all its element's atoms, and its marks are the means around their 10% and 90% points. Its count includes its share of the bonds, so a formally empty shell has one too.", "Energies are from the Fermi level, and states are counted down to −12 eV, or −17 for Sc 3d and Al 3p. A shell may have gaps between its marks, so its centre is a mean and needn't be a level. Weight in a distant band can pull a mark far out, and the centre too.", "Densities of states are of both spins, and are converged to about 5%, except beside narrow peaks and in dips. Those at the Fermi level are averaged over about 0.1 eV, so beside a steep edge they take in its tail.", "The rest of the states lies in shells that aren't named, such as most elements' outer s, or in no orbital, as between the atoms. Most metals' empty p shells aren't projected on, so their neighbours' counts and shares take in part of that weight.", "The d shell of Sc is wide enough to take in part of the neighbours' states, so its weight in the filled states and at the Fermi level can be too high."], "values": {"filled_shells": {"Sc 3d": {"electrons_per_atom": 2.0, "centre_eV": -1.85, "lower_mark_eV": -5.1, "upper_mark_eV": -0.3}, "Co 3d": {"electrons_per_atom": 8.1, "centre_eV": -1.59, "lower_mark_eV": -3.1, "upper_mark_eV": -0.6}, "Al 3p": {"electrons_per_atom": 2.3, "centre_eV": -3.53, "lower_mark_eV": -7.7, "upper_mark_eV": -0.7}}, "states_at_the_fermi_level_per_eV_per_atom": 0.41, "mean_states_per_eV_per_atom_in_ranges_from_the_fermi_level": {"−1.5 to 0 eV": 0.95, "−0.3 to 0 eV": 0.49, "0 to 0.3 eV": 0.31, "0 to 1.5 eV": 0.29}, "shares_at_the_fermi_level_percent": {"Al 3p": 33, "Co 3d": 33, "Sc 3d": 24, "the rest": 10}, "states_at_the_fermi_level_per_eV_per_atom_of_its_element": {"Sc 3d": 0.69, "Co 3d": 0.63, "Al 3p": 0.21}}, "structure": {"cell": {"a": 12.474, "b": 7.299, "c": 9.001}, "sites": [["Sc", "8g", 0.1598, 0.1668, 0.25], ["Co", "4a", 0, 0, 0], ["Co", "8e", 0.3284, 0, 0], ["Al", "4c", 0, 0.8812, 0.25], ["Al", "8f", 0, 0.3295, 0.0443], ["Al", "8g", 0.1106, 0.5492, 0.25], ["Al", "16h", 0.1703, 0.165, 0.5735]], "relaxed_in": "r²SCAN", "starting_structure": "a calculated one from the Materials Project"}, "ground_state": {"method": "r²SCAN", "program": "our DFT code", "energy_above_hull_meV_per_atom": 0, "magnetic_order": "none"}, "notes_on_the_results": {"notes": ["Within 1.5 eV of the Fermi level the density of states, per eV and atom and averaged over about 0.1 eV, is highest (1.68) at −1.35 eV. It stays above half of that from −2.08 to −0.53 eV, which reaches beyond those 1.5 eV. Within 1.5 eV of the Fermi level it is lowest (0.038) at +0.80 eV."]}, "run_times": {"this_property": ["Our DFT code, r²SCAN single point with density of states (28 atoms, 144 k-points, 968-point k-mesh for the density of states): 83 s on 16 vCPUs (AMD EPYC)."]}}